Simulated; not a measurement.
{"formula": "LuVO4", "space_group": "I4_1/a", "property": "large polarons", "method": {"name": "r²SCAN, by Fröhlich's model and Feynman's solution of it, from the band masses, the Born charges and the vibrations at Γ", "program": "dft", "known_error": "In our tests on six simple semiconductors and halides, the electrons' coupling lay within 20% of the value that follows from measurements in five (listed by Devreese, arXiv:cond-mat/0004497) and was half of it in CuCl (whose measured phonon we took from memory), and holes, edges of d or f bands and compounds of Pb, Bi or Po weren't tested."}, "notes": ["r²SCAN puts lutetium's filled 4f level too high, which may make the holes too heavy. In our tests on 66 wide-gap oxides of Lu, their conductivity mass in r²SCAN was typically 1.5 times that on HSE06's bands, and in 20 it was over twice that.", "Masses are in electron masses, at the polar phonons' energy from each band edge, and α is the Fröhlich coupling. The model leaves out short-range forces, which can trap a carrier whatever its α.", "The remaining notes are on the crystal's structure and ground state.", "A real form can lie above another if it is made at high pressure or temperature. DFT can also misrank two forms, as r²SCAN puts rutile above anatase, and hcp Co above bcc.", "In our tests on thirteen oxides of pentavalent V, the gap in r²SCAN was from 13% narrower than the measured one to 30% wider, and more often wider."], "caution": "Some of these results are doubtful; see the notes after them.", "structure": {"origin_choice": 2, "cell": {"a": 4.97, "c": 10.992}, "sites": [["Lu", "4a", 0, 0.25, 0.125], ["V", "4b", 0, 0.25, 0.625], ["O", "16f", 0.1502, 0.006, 0.2938]], "relaxed_in": "r²SCAN", "starting_structure": "a calculated one from the Materials Project"}, "values": {"electron_frohlich_coupling": 3.48, "electron_polaron_binding_meV": 231, "electron_polaron_mass_m_e": 5.5, "hole_frohlich_coupling": 3.87, "hole_polaron_binding_meV": 258, "hole_polaron_mass_m_e": 9.7, "mean_longitudinal_polar_phonon_meV": 63}, "ground_state": {"method": "r²SCAN", "program": "dft", "energy_above_hull_meV_per_atom": 21, "magnetic_order": "none"}, "notes_on_the_results": {"notes": ["ε∞ is 4.84 and ε₀ is 15.9, and 1/ε∞ − 1/ε₀, as a mean over directions, is 0.143. The longitudinal polar modes that screen most lie between 28 and 113 meV. One mean stands for them only roughly.", "Electrons, at Γ: the conductivity mass is 2.4, and α uses ⟨√m⟩² = 2.5. Summed over the polar modes, α is 3.48, and with a mean phonon of 63 meV the length √(ħ/2mω) is 4.9 Å. The polaron is bound by 231 meV, and its mass is 5.5. So heavy a carrier, with so short a length, may really be a small polaron, which this model doesn't describe.", "Holes, at Γ: the conductivity mass is 2.9, and α uses ⟨√m⟩² = 3.1, over 2 bands. Summed over the polar modes, α is 3.87, and with a mean phonon of 63 meV the length √(ħ/2mω) is 4.4 Å. The polaron is bound by 258 meV, and its mass is 9.7. With the band's anisotropy, the coupling is taken to add to the polaron's mass as α = 4.72 would in a round band. The bands' mixing, which is left out, would make the polaron heavier. By direction and band, the masses run from about 1.1 to 12 or more, so one mass stands for them only roughly. So heavy a carrier, with so short a length, may really be a small polaron, which this model doesn't describe.", "The remaining notes are on the crystal's structure and ground state.", "The crystal lies 21 meV per atom above another structure of this formula, a measured one (COD 9013518) in space group I4_1/amd."]}, "run_times": {"this_property": ["r²SCAN DFPT Γ-point phonons, permittivity and Born charges with their ground state (12 atoms, 128 k-points): 2.2 min on 16 vCPUs (AMD EPYC).", "r²SCAN single point with band energies (12 atoms, 75 k-points, bands at 49 k-points): 19 s on 4 vCPUs (Intel Xeon).", "Together these used 36 vCPU-minutes."]}}